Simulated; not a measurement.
{"formula": "Y2Cu3Al", "space_group": "Fmmm", "property": "plasma frequency and Fermi velocity", "method": {"name": "r²SCAN", "program": "The DFT code and BoltzTraP2 26.3.1", "known_error": "In our tests on 28 metals, its plasma frequencies missed the measured ones by 13% in the median and were mostly too high, most of all in the magnets Fe and FeSn, at 1.7 and 2.6 times the measured."}, "notes": ["BoltzTraP2 interpolated the bands from 8557 irreducible k-points. The sums over the Fermi surface are at 300 K, without spin–orbit coupling. The plasma frequency is Drude's, unscreened. All electrons are taken to have one mean free path λ, which isn't calculated. Correlations that make electrons heavier are left out."], "values": {"plasma_frequency_eV": 4.45, "rms_fermi_velocity_1e5_m_per_s": 4.6, "resistivity_times_mean_free_path_1e-16_ohm_m2": 12.3, "lowest_plasma_frequency_eV": 4.25, "highest_plasma_frequency_eV": 4.7, "resistivity_times_mean_free_path_along_best_axis_1e-16_ohm_m2": 11.3, "resistivity_times_mean_free_path_along_worst_axis_1e-16_ohm_m2": 13.8}, "structure": {"cell": {"a": 7.303, "b": 8.537, "c": 14.778}, "sites": [["Y", "8f", 0.25, 0.25, 0.25], ["Y", "8g", 0.2399, 0, 0], ["Cu", "8i", 0, 0, 0.1668], ["Cu", "16m", 0, 0.2484, 0.4169], ["Al", "8i", 0, 0, 0.3343]], "relaxed_in": "r²SCAN", "starting_structure": "a calculated one from the Alexandria database"}, "ground_state": {"method": "r²SCAN", "program": "dft", "energy_above_hull_meV_per_atom": 75, "magnetic_order": "none"}, "notes_on_the_results": {"notes": ["The plasma frequency is 4.70 eV along c, 4.37 along a and 4.25 along b, with a root mean square of 4.45. On their own k-mesh, these sums have 0.69 states per eV and atom at the Fermi level.", "The resistivity times λ is 11.3 × 10⁻¹⁶ Ω m² along a, 12.0 along c and 13.8 along b, with a harmonic mean of 12.3.", "The remaining notes are on the crystal's structure and ground state.", "Another structure of this formula, one from Alexandria in space group P6_3/mmc, lies 35 meV per atom below the crystal."]}, "run_times": {"this_property": ["r²SCAN single point with band energies, 23 runs (12 atoms, 192 k-points): from 15 s (bands at 175 k-points) to 53 s (bands at 856 k-points) on 16 vCPUs (Intel Xeon), summing to 13 min.", "BoltzTraP2, band interpolation and Boltzmann transport, 5 runs (12 atoms, 7 bands): from 3 s (65 irreducible k-points) to 38 s (2,735 irreducible k-points) on 4 vCPUs (Intel Xeon), summing to 59 s.", "BoltzTraP2, band interpolation and Boltzmann transport (12 atoms, 7 bands, 8,557 irreducible k-points): 3.5 min on 32 vCPUs (Intel Xeon).", "Together these used 5.3 vCPU-hours."]}}